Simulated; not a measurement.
{"formula": "Ba6NiPd2", "space_group": "C2/m", "property": "Bader charges", "method": {"name": "r²SCAN+rVV10, with Bader's analysis of the density", "program": "our DFT code", "known_error": "In our tests on over 100 crystals, our DFT code's and VASP's mean charges of an element differed by 0.01 e in the median, and by about 0.3 e at most, in perchlorates, where our DFT code's match a calculation with all the electrons."}, "notes": ["Sites are numbered by element in the order of the structure's list, and are given only where an element's atoms differ by 0.05 e or more.", "A Bader charge is not an oxidation state: in a salt it's usually smaller, and in an alloy it also counts how the atoms share the space.", "Our own script averages the atoms' charges, and gives any maximum of the density on a bond between two like atoms of a non-metal or metalloid to those atoms.", "Electrons between the atoms, as in an electride, count as an atom's unless the density has a maximum there."], "structure": {"cell": {"a": 19.657, "b": 4.54, "c": 9.031, "beta": 102.66}, "sites": [["Ba", "4i", 0.16, 0, 0.0895], ["Ba", "4i", 0.1698, 0, 0.5735], ["Ba", "4i", 0.4967, 0, 0.7675], ["Ni", "2a", 0, 0, 0], ["Pd", "4i", 0.3333, 0, 0.6676]], "relaxed_in": "r²SCAN+rVV10", "starting_structure": "a calculated one from the Alexandria database"}, "values": {"mean_charges_e": {"Ba": 0.78, "Ni": -1.5, "Pd": -1.6}, "charges_of_unlike_sites_e": {"Ba1": 0.78, "Ba2": 0.85, "Ba3": 0.73}, "mean_basin_volumes_Å3": {"Ba": 45.2, "Ni": 37.5, "Pd": 42.2}}, "ground_state": {"method": "r²SCAN+rVV10", "program": "our DFT code", "energy_above_hull_meV_per_atom": 47, "magnetic_order": "none"}, "run_times": {"this_property": ["Our DFT code, r²SCAN+rVV10 single point with Bader charges (9 atoms, 270 k-points): 42 s on 16 vCPUs (Intel Xeon)."]}}